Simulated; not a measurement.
{"formula": "CeAg3Te3", "space_group": "R-3", "property": "relaxed structure and formation energy", "method": {"name": "r²SCAN+rVV10", "program": "dft", "known_error": "On compounds with a large volume per atom in our tests, it missed measured formation enthalpies by 0.06 eV per atom and volumes by 1.7% on average. Its competing phases and elements may have used any of our builds. Put on one zero, their energies agreed within 0.13 meV per atom in nine of ten, but about one magnetic run in fifty ended in another state."}, "notes": ["A learned potential took the relaxation's first steps, and DFT finished it. No distortion of lower symmetry was looked for, except any that an order of spins or orbitals brings, so the crystal may be unstable against one.", "The hull is built from a list of measured and predicted phases of these elements, in the same method. Most of those were relaxed by a learned potential and then loosely by DFT, which in a few left the potential's cell as it was.", "In our tests the cohesive energies of 22 transition metals missed by 0.4 eV per atom on average, and a compound carries its elements' errors in proportion.", "The formation energy is relative to fcc Ag, fcc Ce and trigonal Te.", "Our list of phases has no other structure of this formula, so none was compared.", "r²SCAN leaves the 4f electron of trivalent Ce at the Fermi level, which can make an insulator a metal. A partly filled 4f shell has several states in r²SCAN, and a calculation can end in one that is up to 0.1 eV per atom above the lowest.", "r²SCAN+rVV10 can choose the wrong magnetic order, or give one to a crystal that really has none.", "The moment on Ce is the spin alone, without the orbital moment, which opposes the spin and is usually larger."], "caution": "Some of these results are doubtful; see the notes after them.", "structure": {"cell": {"a": 7.859, "c": 22.167}, "sites": [["Ag", "18f", 0.0026, 0.3617, 0.1277], ["Ce", "6c", 0, 0, 0.3337], ["Te", "18f", 0.0017, 0.3162, 0.923]], "relaxed_in": "r²SCAN+rVV10", "before_relaxation": {"source": "a calculated one from the Alexandria database", "space_group": "R-3", "cell": {"a": 7.981, "c": 22.101}, "sites": [["Ag", "18f", 0.002, 0.3568, 0.1254], ["Ce", "6c", 0, 0, 0.3337], ["Te", "18f", 0.0015, 0.3207, 0.9233]]}}, "values": {"formation_energy_eV_per_atom": -0.674, "energy_above_hull_meV_per_atom": 12, "cohesive_energy_eV_per_atom": 3.73, "band_gap_eV": 0.93, "gap_is_direct": false, "least_direct_gap_eV": 0.95, "density_g_per_cm3": 7.11, "volume_Å3_per_atom": 28.23, "magnetic_order": "ferromagnetic", "kind_of_order_is_decided_in_this_method": false, "net_moment_μB_per_formula_unit": 1.0, "dimensions_of_bonding": 3, "is_polar": false, "nearest_neighbours_Å": {"Ag–Te": 2.79, "Ce–Te": 3.18}, "neighbours": {"Ag": "4 Te (1 at 2.79, 1 at 2.86 and 2 at 2.90 Å), 3 Ag (2 at 3.04 and 1 at 3.36 Å) and 2 Ce at 3.77 and 3.81 Å [AgTe₄ tetrahedron, angles 95 to 117°]", "Ce": "6 Te (3 at 3.18 and 3 at 3.19 Å) and 6 Ag (3 at 3.77 and 3 at 3.81 Å) [CeTe₆ octahedron, angles 83 to 94°]", "Te": "4 Ag (1 at 2.79, 1 at 2.86 and 2 at 2.90 Å) and 2 Ce at 3.18 and 3.19 Å"}, "lowest_mixture_of_other_formulas": [{"formula": "Ag2Te", "space_group": "P2_1/c", "share_of_atoms": 0.471, "formation_energy_eV_per_atom": -0.081, "structure_is_from": "the Materials Project"}, {"formula": "Ce10Te19", "space_group": "P4_2/n", "share_of_atoms": 0.414, "formation_energy_eV_per_atom": -1.563, "structure_is_from": "the Materials Project"}, {"formula": "Ag", "share_of_atoms": 0.114}], "energy_above_that_mixture_meV_per_atom": 12}, "notes_on_the_results": {"notes": ["Through its 4 Te, Ag shares edges with 3 Ag and 2 Ce, and corners with 6 Ag (Ag–Te–Ag 100 to 116°) and 4 Ce. Through its 6 Te, Ce shares edges with 6 Ag and 3 Ce, and corners with 12 Ag.", "The relaxed crystal is itself among the listed phases, one from Alexandria.", "The magnetic order is undecided, since the states that were compared may fill their orbitals differently.", "Relaxing the crystal in its magnetic order failed or led to another order, so its structure is not its own minimum.", "The band gap is indirect, from the zone-boundary point k = (0, 0, 1.5) to a point near k = (0.57, −0.29, 0.6). Both edges of the gap belong to the majority spin. The least direct gap within one spin lies at a point near k = (0.46, −0.26, 0.78). The calculation leaves out spin–orbit coupling, which may narrow its gap. In our tests on 257 tellurides, it took 0.2 eV off the gap in the median, and up to 0.6. Here k is in the reciprocal axes of the conventional cell.", "Its bands and formation energy have no values with spin–orbit coupling, since the further runs for that didn't find the crystal's gap again, even without the coupling. In r²SCAN+rVV10 their gaps are 0.88 eV with it and none without it, on their own k-mesh.", "Beside the open 4f shell of trivalent Ce, the gap in r²SCAN+rVV10 usually opens at the 4f levels, and one of this size was typically a third of HSE06's in our tests."]}, "run_times": {"relaxation_and_ground_state": ["The learned potential PET-MAD, first guess at the structure, which DFT may not use (14 atoms): 19 s on 4 vCPUs (AMD EPYC).", "r²SCAN+rVV10 single point, 4 runs (14 atoms, spin-polarised): from 51 s (128 k-points, light settings) to 12 min (245 k-points) on 4 vCPUs, summing to 22 min.", "r²SCAN+rVV10 single point, 8 runs (spin-polarised): from 52 s (14 atoms, 5×5×5 k-mesh, light settings) to 19 min (14 atoms, 245 k-points) on 16 vCPUs (Intel Xeon), summing to 45 min.", "r²SCAN+rVV10 relaxation (14 atoms, 100 k-points, spin-polarised, 7 steps): 17 min on 4 vCPUs (Intel Xeon 6975P-C).", "r²SCAN+rVV10 relaxation, 4 runs (14 atoms, spin-polarised): from 3.2 min (25 k-points, 4 steps) to 42 min (100 k-points, 6 steps) on 16 vCPUs (Intel Xeon), summing to 59 min.", "r²SCAN+rVV10 single point, 5 runs (light settings): from 12 s (14 atoms, 5×5×5 k-mesh) to 3.1 min (28 atoms, 64 k-points, spin-polarised) on 16 vCPUs, summing to 7.2 min.", "r²SCAN+rVV10 single point with band energies, 5 runs (14 atoms, spin-polarised): from 55 s (50 k-points, bands at 16 k-points) to 18 min (245 k-points, bands at 72 k-points) on 16 vCPUs, summing to 29 min.", "r²SCAN+rVV10+SOC single point with band energies (14 atoms, 50 k-points, bands at 16 k-points): 16 min on 16 vCPUs (Intel Xeon).", "Together these used 44 vCPU-hours."]}}